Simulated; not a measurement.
{"formula": "TiPO4", "space_group": "Cmcm", "property": "relaxed structure and formation energy", "method": {"name": "r²SCAN+U (U = 1.4 eV on Ti)", "program": "dft", "known_error": "On oxides and halides with a U in our tests, it missed measured formation enthalpies by 0.03 eV per atom and volumes by 1% on average. Its competing phases and elements may have used any of our builds. Put on one zero, their energies agreed within 0.13 meV per atom in nine of ten, but about one magnetic run in fifty ended in another state."}, "notes": ["The hull is built from a list of measured and predicted phases of these elements, in the same method. Most of those were relaxed by a learned potential and then loosely by DFT, which in a few left the potential's cell as it was.", "The energies of the metals with a U, and of O₂, F₂ and Cl₂, each have a shift that is fitted to measured formation enthalpies.", "A label such as O1 counts that element's sites, in the structure's order.", "The formation energy is relative to Ti's fitted energy, black P (measured enthalpies usually start from red P or else from white P, which lies higher) and O₂'s fitted energy.", "Its gap is called direct or indirect in the zone of the magnetic cell, which is twice as large as the crystal's primitive cell and folds its bands.", "In our tests on six oxides and oxyhalides of Ti or V with one d electron, the gap in r²SCAN with a U was 0.1 to 0.7 eV too narrow in three, but about 0.8 too wide in the three whose measured gaps are only 0.1 to 0.2 eV.", "r²SCAN+U can choose the wrong magnetic order, or give one to a crystal that really has none.", "A U can give moments to a compound with one d electron that really has none, as it does the metal SrVO₃, and VO₂, whose ions really pair."], "caution": "Some of these results are doubtful; see the notes after them.", "values": {"formation_energy_eV_per_atom": -2.883, "energy_above_hull_meV_per_atom": 0, "band_gap_eV": 2.18, "gap_is_direct": false, "least_direct_gap_eV": 2.25, "density_g_per_cm3": 3.5, "volume_Å3_per_atom": 11.28, "magnetic_order": "antiferromagnetic", "kind_of_order_is_decided_in_this_method": true, "net_moment_μB_per_formula_unit": 0.0, "dimensions_of_bonding": 3, "is_polar": false, "nearest_neighbours_Å": {"P–O": 1.52, "Ti–O": 1.95}, "neighbours": {"Ti": "6 O (2 at 1.95 and 4 at 2.14 Å) [TiO₆ octahedron, angles 80 to 100°]", "P": "4 O (2 at 1.52 and 2 at 1.56 Å)", "O1": "1 P at 1.52 Å and 1 Ti at 1.95 Å (P–O–Ti 134°)", "O2": "1 P at 1.56 Å and 2 Ti at 2.14 Å"}, "shortest_distances_of_other_pairs_Å": {"Ti–Ti": 3.22}, "lowest_mixture_of_other_formulas": [{"formula": "Ti4O3(PO4)3", "space_group": "Cc", "share_of_atoms": 0.611, "formation_energy_eV_per_atom": -2.935, "structure_is_from": "the Materials Project"}, {"formula": "Ti2O(PO4)2", "space_group": "C2/m", "share_of_atoms": 0.361, "formation_energy_eV_per_atom": -2.893, "structure_is_by_analogy": true}, {"formula": "P", "share_of_atoms": 0.028}], "energy_above_that_mixture_meV_per_atom": -45}, "measured": ["Measured at an unlisted temperature: a = 5.298 Å, b = 7.911 Å and c = 6.347 Å (Glaum and Gruehn, Zeitschrift für Kristallographie 198, 41, 1992; COD 8103856). The relaxed volume is 1.8% larger. In the measured cell, the relaxed fractional coordinates put every atom within 0.03 Å of its measured place.", "The measured highest Raman-active phonon that isn't an LO mode is 1138 cm⁻¹, the highest of the Raman-active modes, at room temperature, by Raman scattering, on a single crystal (Wulferding et al., arXiv:1311.6538, 2013).", "Measured: volume 11.09 Å³/atom (diffraction)."], "structure": {"cell": {"a": 5.305, "b": 7.932, "c": 6.434}, "sites": [["Ti", "4a", 0, 0, 0], ["P", "4c", 0, 0.3496, 0.25], ["O", "8f", 0, 0.2423, 0.0541], ["O", "8g", 0.2411, 0.4617, 0.25]], "relaxed_in": "r²SCAN+U (U = 1.4 eV on Ti)", "before_relaxation": {"source": "a measured one from the Crystallography Open Database", "space_group": "Cmcm", "cell": {"a": 5.298, "b": 7.911, "c": 6.347}, "sites": [["Ti", "4a", 0, 0, 0], ["P", "4c", 0, 0.3501, 0.25], ["O", "8f", 0, 0.243, 0.0509], ["O", "8g", 0.2408, 0.463, 0.25]]}}, "notes_on_the_results": {"notes": ["DFT reaches this structure both by itself and after a learned potential has taken the relaxation's first steps. No distortion of lower symmetry was looked for, except any that an order of spins or orbitals brings, so the crystal may be unstable against one.", "Through its 6 O, Ti shares edges with 2 Ti, and corners with 6 P. Through its 4 O, P shares corners with 6 Ti.", "Another structure of this formula, one from the Materials Project in space group Pnma, lies 36 meV per atom above the crystal.", "Occupations of the d shells' natural orbitals, out of 1 for each spin, with U = 1.4 eV on Ti: Ti, majority 0.98, 0.23, 0.17, 0.11, 0.10 and minority 0.21, 0.16, 0.10, 0.09, 0.05.", "The electrons with a U may settle in several states, and this is the lowest that a search found in this cell."]}, "run_times": {"relaxation_and_ground_state": ["r²SCAN+U single point, 18 runs: from 5 s (12 atoms, 60 k-points, light settings) to 21 s (24 atoms, 45 k-points, spin-polarised, light settings) on 4 vCPUs (AMD EPYC), summing to 3.3 min.", "r²SCAN+U single point, 5 runs (spin-polarised): from 9 s (24 atoms, 64 k-points, light settings) to 19 s (24 atoms, 144 k-points) on 16 vCPUs (AMD EPYC), summing to 58 s.", "r²SCAN+U search for the lowest filling of the orbitals, 3 runs (spin-polarised, light settings): from 8 s (24 atoms, 12 k-points) to 33 s (12 atoms, 3×3×3 k-mesh) on 4 vCPUs (AMD EPYC), summing to 65 s.", "r²SCAN+U relaxation, 3 runs (spin-polarised): from 8 s (12 atoms, 144 k-points, 2 steps) to 15 s (12 atoms, 144 k-points, 8 steps) on 16 vCPUs (AMD EPYC), summing to 36 s.", "r²SCAN+U relaxation (12 atoms, 48 k-points, spin-polarised, 5 steps): 11 s on 4 vCPUs (AMD EPYC).", "r²SCAN+U single point with band energies, 2 runs (24 atoms, 144 k-points, spin-polarised): 28 s (bands at 94 k-points) and 28 s (bands at 49 k-points) on 16 vCPUs (AMD EPYC).", "Together these used 58 vCPU-minutes."]}}